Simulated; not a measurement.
{"formula": "La5Ge2P2", "space_group": "Cmce", "property": "electric field gradients and quadrupole couplings", "method": {"name": "r²SCAN+rVV10", "program": "dft", "known_error": "In our tests on 74 crystals, 83 quadrupole couplings of various elements lay typically 10% from the measured ones, and within 25% four times in five, though small ones can be far off."}, "notes": ["The gradients are for atoms at rest. Vzz is the tensor's principal value of largest size. A coupling is the size of eQVzz/h, for the isotope's tabulated quadrupole moment Q (Stone, IAEA, INDC(NDS)-0833, 2021). A site's number counts its element's sites in the structure's order."], "caution": "Some of these results are doubtful; see the notes after them.", "values": {"sites": {"La1": {"Vzz_1e21_V_per_m2": 2.54, "asymmetry": 0.3, "Vzz_axis": "at 90° to its shortest bond (to P)", "isotope": "139La", "quadrupole_coupling_size_MHz": 12.7, "highest_NQR_line_MHz": 2.69}, "La2": {"Vzz_1e21_V_per_m2": 12.6, "asymmetry": 0.26, "Vzz_axis": "at 74° to its shortest bond (to P)", "isotope": "139La", "quadrupole_coupling_size_MHz": 63.0, "highest_NQR_line_MHz": 13.4}, "Ge": {"Vzz_1e21_V_per_m2": 10.3, "asymmetry": 0.2, "isotope": "73Ge", "quadrupole_coupling_size_MHz": 48.9, "highest_NQR_line_MHz": 8.13}, "P": {"Vzz_1e21_V_per_m2": -1.74, "asymmetry": 0.72}}}, "structure": {"cell": {"a": 15.088, "b": 7.968, "c": 8.099}, "sites": [["La", "4a", 0, 0, 0], ["La", "16g", 0.1433, 0.1756, 0.3319], ["Ge", "8f", 0, 0.1193, 0.62], ["P", "8d", 0.1997, 0, 0]], "relaxed_in": "r²SCAN+rVV10", "starting_structure": "a guess, made by putting other elements into a known structure and scaling its cell"}, "ground_state": {"method": "r²SCAN+rVV10", "program": "dft", "energy_above_hull_meV_per_atom": 51, "magnetic_order": "none"}, "notes_on_the_results": {"notes": ["At Ge and P, a coarser mesh of k-points may change the gradient by up to a quarter, or by 0.04 × 10²¹ V/m² where it is small."]}, "run_times": {"this_property": ["r²SCAN+rVV10 single point with electric field gradients, 2 runs (18 atoms): 15 s (200 k-points) and 19 s (448 k-points) on 16 vCPUs (AMD EPYC)."]}}